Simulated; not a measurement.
{"formula": "V3Rh2Ir", "space_group": "Ima2", "property": "orbital make-up of the electronic states", "method": {"name": "r²SCAN, with Löwdin's projections of the states", "program": "our DFT code", "known_error": "In our tests on 61 crystals, our DFT code and VASP agreed within 0.05 eV on a centre and 1 point on a share nine times in ten, but another choice of orbitals often changes a share by 10 to 60% of itself, and typically moves a centre by 0.1 eV, or by 0.3 for an early metal's d and 0.7 for a metal's p."}, "notes": ["Our DFT code projects the states on free atoms' orbitals, made orthogonal by Löwdin's method, and our own script averages over energy, so counts and shares are approximate.", "A shell's centre is the mean energy of the middle 80% of its filled states, over all its element's atoms, and its marks are the means around their 10% and 90% points. Its count includes its share of the bonds, so a formally empty shell has one too.", "Energies are from the Fermi level, and states are counted down to −12 eV, or −17 for V 3d. A shell may have gaps between its marks, so its centre is a mean and needn't be a level. Weight in a distant band can pull a mark far out, and the centre too.", "Densities of states are of both spins, and are converged to about 5%, except beside narrow peaks and in dips. Those at the Fermi level are averaged over about 0.1 eV, so beside a steep edge they take in its tail.", "The rest of the states lies in shells that aren't named, such as most elements' outer s, or in no orbital, as between the atoms. Most metals' empty p shells aren't projected on, so their neighbours' counts and shares take in part of that weight.", "These states are calculated without spin–orbit coupling, which would split Ir 5d.", "The remaining notes are on the crystal's structure and ground state.", "r²SCAN can give a metal moments that are too large, or that the real one lacks, and can choose the wrong order."], "caution": "The crystal's structure or ground state is in some doubt; see the notes after the results.", "structure": {"cell": {"a": 3.99, "b": 11.531, "c": 7.102}, "sites": [["V", "4b", 0.25, 0.0699, 0], ["V", "4b", 0.25, 0.0993, 0.4996], ["V", "4b", 0.25, 0.7218, 0.4987], ["Rh", "4b", 0.25, 0.2488, 0.7493], ["Rh", "4b", 0.25, 0.5834, 0.2184], ["Ir", "4b", 0.25, 0.5846, 0.7814]], "relaxed_in": "r²SCAN", "starting_structure": "a calculated one from the Alexandria database"}, "values": {"filled_shells": {"V 3d": {"electrons_per_atom": 3.8, "centre_eV": -2.35, "lower_mark_eV": -5.1, "upper_mark_eV": -0.5}, "Rh 4d": {"electrons_per_atom": 8.2, "centre_eV": -3.5, "lower_mark_eV": -5.3, "upper_mark_eV": -1.5}, "Ir 5d": {"electrons_per_atom": 7.9, "centre_eV": -3.9, "lower_mark_eV": -5.7, "upper_mark_eV": -1.6}}, "states_at_the_fermi_level_per_eV_per_atom": 0.51, "mean_states_per_eV_per_atom_in_ranges_from_the_fermi_level": {"−1.5 to 0 eV": 0.89, "−0.3 to 0 eV": 0.53, "0 to 0.3 eV": 0.81, "0 to 1.5 eV": 1.41}, "shares_at_the_fermi_level_percent": {"V 3d": 68, "Rh 4d": 17, "Ir 5d": 6, "the rest": 10}, "states_at_the_fermi_level_per_eV_per_atom_of_its_element": {"V 3d": 0.69, "Rh 4d": 0.26, "Ir 5d": 0.18}}, "ground_state": {"method": "r²SCAN", "program": "our DFT code", "energy_above_hull_meV_per_atom": 27, "magnetic_order": "ferrimagnetic"}, "notes_on_the_results": {"notes": ["Within 1.5 eV of the Fermi level the density of states, per eV and atom and averaged over about 0.1 eV, is highest (1.72) at +1.30 eV. Within 1.5 eV of the Fermi level it is lowest (0.51) at the Fermi level.", "The remaining notes are on the crystal's structure and ground state.", "The crystal's relaxation began in space group Imma with 12 atoms in the primitive cell, and didn't keep that symmetry.", "Against the structure on which the magnetic orders were first compared, the lowest one's relaxation strains the crystal by up to 2.9% and shifts atoms by up to 0.33 Å."]}, "run_times": {"this_property": ["Our DFT code, r²SCAN single point with density of states (12 atoms, 10×10×10 k-mesh, 19×19×19 k-mesh for the density of states, spin-polarised): 7.8 min on 16 vCPUs (Intel Xeon)."]}}